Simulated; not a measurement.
{"formula": "SrPd4CuSn2", "space_group": "R-3m", "property": "orbital make-up of the electronic states", "method": {"name": "r²SCAN, with Löwdin's projections of the states", "program": "our DFT code", "known_error": "In our tests on 61 crystals, our DFT code and VASP agreed within 0.05 eV on a centre and 1 point on a share nine times in ten, but another choice of orbitals often changes a share by 10 to 60% of itself, and typically moves a centre by 0.1 eV, or by 0.3 for an early metal's d and 0.7 for a metal's p."}, "notes": ["Our DFT code projects the states on free atoms' orbitals, made orthogonal by Löwdin's method, and our own script averages over energy, so counts and shares are approximate.", "A shell's centre is the mean energy of the middle 80% of its filled states, over all its element's atoms, and its marks are the means around their 10% and 90% points. Its count includes its share of the bonds, so a formally empty shell has one too.", "Energies are from the Fermi level, and states are counted down to −12 eV, or −17 for Sn 5s and Sn 5p. A shell may have gaps between its marks, so its centre is a mean and needn't be a level. Weight in a distant band can pull a mark far out, and the centre too.", "Densities of states are of both spins, and are converged to about 5%, except beside narrow peaks and in dips. Those at the Fermi level are averaged over about 0.1 eV, so beside a steep edge they take in its tail.", "The rest of the states lies in shells that aren't named, such as most elements' outer s, or in no orbital, as between the atoms. Most metals' empty p shells aren't projected on, so their neighbours' counts and shares take in part of that weight.", "The empty d shell of Sr is projected on for the shares, and not for the counts.", "The d shell of Sr is wide enough to take in part of the neighbours' states, so its weight at the Fermi level can be too high.", "These states are calculated without spin–orbit coupling, which would split Sn 5p."], "structure": {"cell": {"a": 4.469, "c": 27.113}, "sites": [["Sr", "3a", 0, 0, 0], ["Pd", "6c", 0, 0, 0.1348], ["Pd", "6c", 0, 0, 0.4076], ["Cu", "3b", 0, 0, 0.5], ["Sn", "6c", 0, 0, 0.236]], "relaxed_in": "r²SCAN", "starting_structure": "a calculated one from the Alexandria database"}, "values": {"filled_shells": {"Pd 4d": {"electrons_per_atom": 9.4, "centre_eV": -3.21, "lower_mark_eV": -4.8, "upper_mark_eV": -1.7}, "Cu 3d": {"electrons_per_atom": 9.8, "centre_eV": -2.45, "lower_mark_eV": -4.1, "upper_mark_eV": -1.5}, "Sn 5s": {"electrons_per_atom": 1.4, "centre_eV": -7.98, "lower_mark_eV": -9.3, "upper_mark_eV": -2.2}, "Sn 5p": {"electrons_per_atom": 2.9, "centre_eV": -3.41, "lower_mark_eV": -5.6, "upper_mark_eV": -0.5}}, "states_at_the_fermi_level_per_eV_per_atom": 0.46, "mean_states_per_eV_per_atom_in_ranges_from_the_fermi_level": {"−1.5 to 0 eV": 0.49, "−0.3 to 0 eV": 0.4, "0 to 0.3 eV": 0.45, "0 to 1.5 eV": 0.4}, "shares_at_the_fermi_level_percent": {"Sn 5p": 30, "Pd 4d": 27, "Sr 4d": 15, "Sn 5s": 4, "Cu 3d": 4, "the rest": 20}, "states_at_the_fermi_level_per_eV_per_atom_of_its_element": {"Sr 4d": 0.56, "Pd 4d": 0.25, "Cu 3d": 0.14, "Sn 5s": 0.069, "Sn 5p": 0.56}}, "ground_state": {"method": "r²SCAN", "program": "our DFT code", "energy_above_hull_meV_per_atom": 65, "magnetic_order": "none"}, "notes_on_the_results": {"notes": ["Within 1.5 eV of the Fermi level the density of states, per eV and atom and averaged over about 0.1 eV, is highest (0.72) at the lower end of that range. Within 1.5 eV of the Fermi level it is lowest (0.35) at +1.25 eV."]}, "run_times": {"this_property": ["Our DFT code, r²SCAN single point with density of states, 2 runs (8 atoms, 9×9×9 k-mesh, 17×17×17 k-mesh for the density of states): 33 to 36 s each on 16 vCPUs (AMD EPYC).", "Of these, the runs added for the analysis of the shells (methods run: r²SCAN) used 9.6 vCPU-minutes.", "Of these, the runs added for the analysis of the Fermi level (methods run: r²SCAN) used 8.8 vCPU-minutes.", "A calculation may also rest on runs that weren't added for it."]}}